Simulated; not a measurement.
{"formula": "Hf3O3N2", "space_group": "Cm", "property": "point defect", "of": {"defect": "interstitial Hf"}, "method": {"name": "HSE06 supercell at one k-point, with the atoms held where r²SCAN left them after a search in PBEsol, and corrected for its size", "program": "VASP 6.6.1, with our DFT code for the band gap and the permittivities, and pydefect 0.10.1 for the correction"}, "notes": ["Charges from +4 to −2 were calculated, in a supercell of 80 atoms whose images lie 10.6 Å apart. There, at one mean-value k-point, away from Γ, VASP relaxed 18 defect structures with PBEsol, and then, with r²SCAN, the best at each charge that the defect held. A relaxation stops, often at its first step in the second functional, once it is predicted to gain under 4 meV more in the first or 8 meV in the second, and that gain is counted. One that runs out of steps may have up to 50 meV left. The size correction (after Kumagai and Oba) uses a static permittivity of 13 to 22 by axis.", "Where Hf has a partly filled d or f shell, its levels are less sure, since its structures and spins come from semilocal functionals, and a hybrid too can misplace such a shell.", "Each charge's spin was chosen at a k-point that splits degenerate levels, and in PBEsol unless another came close there, so a higher one may be the true one. Only its likeliest places were calculated, so a lower one may have been missed. Only the nearest neighbours are listed, so longer bonds may be left out.", "The remaining notes are on the crystal's structure and ground state.", "The gap in r²SCAN is typically 20 to 30% too narrow, by our tests."], "caution": "The crystal's structure or ground state is in some doubt; see the notes after the results.", "values": {"host_band_gap_eV": 4.55, "stable_charges": [4, 3, 2, 1, 0, -1, -2], "transition_levels": [{"charges": "+4/+3", "above_valence_band_eV": 2.71, "below_conduction_band_eV": 1.84}, {"charges": "+3/+2", "above_valence_band_eV": 2.93, "below_conduction_band_eV": 1.62}, {"charges": "+2/+1", "above_valence_band_eV": 3.19, "below_conduction_band_eV": 1.35}, {"charges": "+1/0", "above_valence_band_eV": 3.4, "below_conduction_band_eV": 1.15}, {"charges": "0/-1", "above_valence_band_eV": 3.97, "below_conduction_band_eV": 0.58}, {"charges": "-1/-2", "above_valence_band_eV": 4.06, "below_conduction_band_eV": 0.49}]}, "structure": {"cell": {"a": 10.568, "b": 3.988, "c": 10.609, "beta": 90.64}, "sites": [["Hf", "2a", 0, 0, 0], ["Hf", "2a", 0.0063, 0, 0.3844], ["Hf", "2a", 0.055, 0, 0.6908], ["Hf", "2a", 0.6798, 0, 0.1912], ["Hf", "2a", 0.7188, 0, 0.4992], ["Hf", "2a", 0.7263, 0, 0.8844], ["O", "2a", 0.1095, 0, 0.1823], ["O", "2a", 0.5532, 0, 0.0202], ["O", "2a", 0.6149, 0, 0.6883], ["O", "2a", 0.8179, 0, 0.3276], ["O", "2a", 0.9054, 0, 0.8198], ["O", "2a", 0.9073, 0, 0.5551], ["N", "2a", 0.1588, 0, 0.8652], ["N", "2a", 0.1623, 0, 0.5205], ["N", "2a", 0.5637, 0, 0.3606], ["N", "2a", 0.8168, 0, 0.0552]], "relaxed_in": "r²SCAN", "starting_structure": "a calculated one from the Alexandria database"}, "ground_state": {"method": "r²SCAN", "program": "our DFT code", "energy_above_hull_meV_per_atom": 58, "magnetic_order": "none"}, "notes_on_the_results": {"notes": ["VASP then ran HSE06 on seven of the defect's structures and on the perfect cell, with the atoms held. Those are the states that were stable in r²SCAN or might become so, with any other spin that lay lowest in PBEsol but that neither of the two could hold, and the hybrid hasn't tested any other charge. The valence-band top is the perfect cell's highest level, moved by r²SCAN's step from its k-point to the true top, and the gap of 4.5 eV is HSE06's by our DFT code. These values leave out spin–orbit coupling, which narrows the ground state's gap by 0.02 eV.", "As the Fermi level rises through the gap, the defect's charge goes from +4 to +3, then +2, then +1, then 0, then −1, then −2. (+4/+3) lies 2.71 eV above the valence-band top and 1.84 eV below the conduction-band bottom. (+3/+2) lies 2.93 eV above the valence-band top and 1.62 eV below the conduction-band bottom. (+2/+1) lies 3.19 eV above the valence-band top and 1.35 eV below the conduction-band bottom. (+1/0) lies 3.40 eV above the valence-band top and 1.15 eV below the conduction-band bottom. (0/−1) lies 3.97 eV above the valence-band top and 0.58 eV below the conduction-band bottom. (−1/−2) lies 4.06 eV above the valence-band top and 0.49 eV below the conduction-band bottom.", "Counting from the valence-band top, the study from r²SCAN's energies, in the same gap, has (+4/+3) at 2.68 eV; (+3/+2) at 2.88 eV; (+2/+1) at 3.10 eV; (+1/0) at 3.30 eV; (0/−1) at 3.89 eV; (−1/−2) at 3.99 eV.", "At a charge of +4, it has 3 N at 2.16 to 2.19 Å and 3 O at 2.17 to 2.28 Å. At a charge of +3, with one unpaired electron and 50% of the atoms' spin on one Hf, it has 3 N at 2.20 to 2.36 Å and 4 O at 2.24 to 2.67 Å. At a charge of +2, it has 3 N at 2.22 to 2.47 Å and 4 O at 2.31 to 2.53 Å. At a charge of +1, with one unpaired electron and 44% of the atoms' spin on one Hf, it has 3 N at 2.23 to 2.49 Å and 3 O at 2.31 to 2.48 Å. At a charge of 0, it has 3 N at 2.25 to 2.51 Å and 3 O at 2.33 to 2.55 Å.", "The charges +3, +1 and −1 are stable by 0.11 eV at most, which is within this method's error, so they may not all be stable. HSE06 often makes so wide a gap too narrow, by a few tenths of an eV or, in the widest, by over 2 eV, so levels may lie further from one edge or both than is given, and one just inside the true gap may be missed.", "The remaining notes are on the crystal's structure and ground state.", "The crystal lies 58 meV per atom above another structure of this formula, one from our own calculations in space group Cmc2_1."], "on_the_method": {"known_error": "This sort of defect wasn't checked systematically, but donors' levels deeper than 0.1 eV were 0.3 eV from measured ones on average, and anion vacancies' 0.5 eV."}}, "run_times": {"this_property": ["Our DFT code, r²SCAN single point (16 atoms, 48 k-points): 26 s on 4 vCPUs (Intel Xeon).", "Our DFT code, HSE06 single point with band energies (16 atoms, 24 k-points, bands at 5 k-points): 3.0 min on 16 vCPUs (Intel Xeon).", "Our DFT code, r²SCAN single point with band energies (16 atoms, 96 k-points, bands at 4 k-points): 47 s on 4 vCPUs (Intel Xeon).", "Our DFT code, r²SCAN DFPT Γ-point phonons, permittivity and Born charges with their ground state (16 atoms, 48 k-points, further k-points of its own for the field's response): 94 s on 16 vCPUs (Intel Xeon).", "pydefect, finite-size charge corrections, 27 runs: 1 to 4 s each on 4 vCPUs, summing to 59 s.", "Its runs, timed or not, include those on the perfect crystal, and the semilocal search for the defect's structures."]}}